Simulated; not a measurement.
{"formula": "Fe2BP3O12", "space_group": "P6_3/m", "property": "relaxed structure and ground state", "method": {"name": "r²SCAN+D3", "program": "dft", "in_general": "The crystal is relaxed with density functional theory in a plane-wave PAW code, using r²SCAN+D3, with spin. That is r²SCAN, a meta-GGA functional, with the D3(BJ) correction for dispersion forces. DFT starts from a learned potential's guess (PET-MAD or PET-OMat) where that lies near the starting structure, and from the starting structure too where the guess goes far. A few collinear magnetic orders are tried wherever a moment survives, and the relaxation keeps the starting symmetry unless such an order lowers it. All this is at 0 K, for perfectly ordered crystals, without zero-point energy, spin–orbit coupling or a Hubbard U. D3 adds an attraction between pairs of atoms, whose strength goes by their elements and their numbers of neighbours. It is used with Becke–Johnson damping and without its three-body term. D4 has one, but its pair terms differ too, since they depend on charges and have other fitted numbers. In the binding between layers, chains or molecules, that difference outweighed the triples in about half of 38 crystals that we compared. For some elements the pairs' strength can change abruptly with the number of neighbours, which put steps of up to 75 meV per atom in the energies of their measured crystals as we scaled the cells. Such steps turned up with Cr, Mn, Fe, Co, Ni, Ge, Mo, Tc, Ru, Pd, In, Sn, W, Re, Tl and Pb, though seldom with some of them."}, "notes": ["The dispersion term of r²SCAN+D3 can change abruptly with an atom's number of neighbours. As we scaled measured crystals' cells, this put steps of up to 43 meV per atom in the energies of some with Fe. We didn't check this crystal or its elements' references for such a step. One could make its cell and energy wrong."], "caution": "Some of these results are doubtful; see the notes after them.", "structure": {"cell": {"a": 7.997, "c": 7.407}, "sites": [["Fe", "4f", "1/3", "2/3", 0.0478], ["B", "2a", 0, 0, 0.25], ["P", "6h", 0.36, 0.045, 0.25], ["O", "6h", 0.0603, 0.1916, 0.25], ["O", "6h", 0.1237, 0.5234, 0.25], ["O", "12i", 0.1646, 0.7321, 0.5795]], "relaxed_in": "r²SCAN+D3", "starting_structure": "a measured one from the Crystallography Open Database", "before_relaxation": {"space_group": "P6_3/m", "cell": {"a": 8.031, "c": 7.409}, "sites": [["Fe", "4f", "1/3", "2/3", 0.0481], ["B", "2a", 0, 0, 0.25], ["P", "6h", 0.3604, 0.045, 0.25], ["O", "6h", 0.0571, 0.1904, 0.25], ["O", "6h", 0.1263, 0.5214, 0.25], ["O", "12i", 0.1624, 0.7282, 0.5797]]}}, "values": {"volume_Å3_per_atom": 11.4, "density_g_per_cm3": 3.3, "formation_energy_eV_per_atom": -2.248, "band_gap_eV": 2.27, "least_direct_gap_eV": 2.3, "magnetic_order": "antiferromagnetic", "net_spin_moment_μB_per_formula_unit": 0.0, "largest_atomic_spin_moment_μB": 3.92}, "measured": ["Measured at an unlisted temperature: a = 8.031 Å and c = 7.409 Å (Zhang et al., Journal of Solid State Chemistry, 2010; COD 1563586). The relaxed volume is 0.9% smaller. In the measured cell, the relaxed fractional coordinates put every atom within 0.04 Å of its measured place."], "notes_on_the_results": {"notes": ["Relaxed Fe₂BP₃O₁₂: space group P6_3/m, 36 atoms in the primitive cell, 11.40 Å³ per atom, 3.30 g/cm³", "Neighbours: Fe has 6 O (3 at 1.92 and 3 at 2.11 Å) [FeO₆ octahedron, angles 75 to 98°]. B has 3 O at 1.36 Å. P has 4 O (2 at 1.51, 1 at 1.53 and 1 at 1.59 Å). O1 has 1 B at 1.36 Å and 1 P at 1.59 Å (B–O–P 135°). O2 has 1 P at 1.53 Å and 2 Fe at 2.11 Å. O3 has 1 P at 1.51 Å and 1 Fe at 1.92 Å (P–O–Fe 142°). The shortest Fe–Fe distance is 3.00 Å.", "Formation energy: −2.248 eV per atom, from ferromagnetic bcc Fe (space group Im-3m), α-rhombohedral B (space group R-3m), black P (space group Cmce; measured enthalpies usually start from red P or else from white P, which lies higher) and O₂ molecules.", "Magnetism: antiferromagnetic, with no net moment. Spins are opposed in all of the Fe–Fe pairs at 3.00 Å. The spins form alternating (111) layers, 1.8 Å apart. The moments within atomic spheres, whose radii are about 0.4 of each atom's shortest bond and so grow with it, are Fe ±3.92, O3 ±0.09 μB.", "This is the lowest state found from 12 collinear starts. On the structure relaxed from parallel spins, rougher runs with fewer k-points give the states these energies in meV per Fe, by the share of Fe–Fe pairs that are opposed: this order (all at 2.99 Å, all at 4.42 Å and none at 4.67 Å), −19.3; all at 2.99 Å, all at 4.42 Å and 1/3 at 4.67 Å, −15.4; none at 2.99 Å, all at 4.42 Å and half at 4.67 Å, −15.0; none at 2.99 Å, none at 4.42 Å and all at 4.67 Å, −13.2; parallel, 0. With each relaxed and with the full k-points, this state lies 19.6 meV per Fe below parallel spins. The list leaves out further states, from −11.5 up.", "Band gap (r²SCAN+D3): 2.27 eV, indirect, from L to Γ. The least direct gap is 2.30 eV, at A."], "on_the_method": {"caveats": ["D3's coefficients change steeply with this crystal's size, which may have given it a false cell, energy, modulus or magnetic order."]}}, "run_times": {"this_calculation": ["The learned potential PET-OMat, first guess at the structure, which DFT may not use (36 atoms): 12 s on 4 vCPUs (AMD EPYC).", "r²SCAN+D3 single point, 5 runs (36 atoms, 3×3×3 k-mesh): from 14 s (light settings) to 36 s (spin-polarised, light settings) on 4 vCPUs (AMD EPYC), summing to 2.3 min.", "r²SCAN+D3 single point, 12 runs (spin-polarised): from 5 s (36 atoms, 3×3×3 k-mesh, light settings) to 39 s (72 atoms, 32 k-points, light settings) on 16 vCPUs, summing to 3.6 min.", "r²SCAN+D3 relaxation, 2 runs (36 atoms, 3×3×3 k-mesh, spin-polarised): 10 s (5 steps) and 12 s (7 steps) on 16 vCPUs (AMD EPYC).", "r²SCAN+D3 single point with band energies, 2 runs (36 atoms, 5×5×5 k-mesh, spin-polarised): 25 s (bands at 58 k-points) and 31 s (bands at 39 k-points) on 16 vCPUs (AMD EPYC).", "s-dftd3, D3 dispersion energies at several volumes (36 atoms): 1 s on 4 vCPUs (Intel Xeon).", "Together these used 88 vCPU-minutes."]}}